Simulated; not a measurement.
{"title": "First ligand exchange, on α-cristobalite SiO₂(101) with 4.9 single silanols per nm²: SiH₂(NEt₂)₂ binds at O–H and loses NEt₂ as HNEt₂", "sort": "first ligand exchange", "process": "Steps of this sort occur in a precursor's half-cycle of atomic layer deposition. These molecules and this surface are one of many combinations that were calculated for comparison, and need not be a working process.", "equation": "O–H* + SiH₂(NEt₂)₂ → O–SiH₂(NEt₂)* + HNEt₂", "notation": "A star marks what is bound to the surface. NEt₂ is diethylamido.", "surface": "α-cristobalite SiO₂(101) with 4.9 single silanols per nm²", "molecules": ["SiH₂(NEt₂)₂, bis(diethylamino)silane (BDEAS)", "HNEt₂, diethylamine"], "series": [{"series": "on several surfaces: SiH₂(NEt₂)₂ binds at X–H and loses NEt₂ as HNEt₂", "what_changes": "the surface", "here": "α-cristobalite SiO₂(101) with 4.9 single silanols per nm²"}, {"series": "on α-cristobalite SiO₂(101) with 4.9 single silanols per nm²: SiH₂L₂ binds at O–H and loses L as HL", "what_changes": "the ligand L", "here": "NEt₂"}, {"series": "on α-cristobalite SiO₂(101) with 4.9 single silanols per nm²: a precursor of Si binds at O–H and loses NEt₂ as HNEt₂", "what_changes": "the rest of the precursor", "here": "SiH₂(NEt₂)₂"}, {"series": "on α-cristobalite SiO₂(101) with 4.9 single silanols per nm²: SiH₂(NEt₂)₂ binds at O–H and loses L as HL", "what_changes": "which ligand L reacts", "here": "NEt₂"}, {"series": "on α-cristobalite SiO₂(101) with 4.9 single silanols per nm²: SiH₂(NEt₂)₂ loses one NEt₂ after another, the first as it arrives from the gas", "what_changes": "the number of ligands already lost", "here": 0}], "method": {"slab": "The slab was cut from the bulk crystal, with two sheets of tetrahedra. Its lowest layers are held at the bulk's places, and their cut bonds are capped with H. Its top was annealed with the learned potential PET-MAD-S 1.6, and r²SCAN+rVV10 then chose among several forms. The cell has r²SCAN+rVV10's own lattice constants. For this record DFT relaxed all but the 40 held atoms of the slab's 112 (Si₃₂H₁₆O₆₄), in a periodic cell of 12.86 by 12.86 Å at 99° (1.63 nm²) that is 27.5 Å high.", "dft": "Plane-wave PAW DFT in our DFT code, with a cutoff of 540 eV (around which the plane waves fade out), the Γ point alone, Gaussian smearing of 0.01 eV and a dipole correction. Each gas is one molecule in a box, at the same cutoff. Structures were converged on r²SCAN+rVV10's own forces, to 0.03 eV/Å unless a doubt says otherwise, by our optimiser, in which a learned potential only chooses the next point. Each energy is then a single point with a search for lower electronic states, magnetic ones included. The values in HSE06-D3(BJ), rev-vdW-DF2, RPBE and ωB97M-V are such single points on r²SCAN+rVV10's structures, and not those methods' own minima or saddles. RPBE has no dispersion term, so can put a state that dispersion binds, as it does a large adsorbed molecule, far too high.", "search": "Paths were searched with the potential PET-MAD (PET-MAD-S 1.6, learned from r²SCAN without spin), with D3(BJ) added. From 8 choices of reacting atoms it relaxed 280 poses with the bonds half made, tried to climb from 33 of them to saddles, and drove the bonds from 20 other starts, and found 49 paths, repeats included. The choices were of these sorts: at an OH bonded to one Si, with that group's own hydrogen; at an OH bonded to one Si, whose proton is passed on by an OH bonded to one Si. A second learned potential made 175 further searches for saddles and relaxed 200 poses of the adsorbed gas. 6 of the lowest paths were then tried in DFT. The record gives one that runs downhill from the gas if there is one, and otherwise the lowest, preferring those without side reactions. Each saddle has a negative curvature in DFT, and was followed down on both sides. A lower path, or another reaction altogether, may exist. Any barrier between the gas and the path's start wasn't searched for in DFT.", "clusters": "A value “on a cluster” is the slab's in ωB97M-V, plus the named method's less ωB97M-V's on C8H26N2OSi2, which is cut from each structure around the reacting atoms, with H on its 3 cut bonds. A gas is its own cluster. Those runs are our DFT code's, all-electron and scalar-relativistic, with the functionals in x2c-TZVPPall with added diffuse functions, and with no counterpoise correction. CCSD(T) is on restricted Hartree–Fock orbitals, with a frozen core and frozen natural orbitals, in x2c-TZVPPall, and MP2 adds the step to x2c-QZVPPall with diffuse functions, without extrapolating. Whatever the cluster leaves out, such as most of a molecule's binding by dispersion, stays the hybrid's. As a test of the cut, the change from r²SCAN+rVV10 to ωB97M-V in the barrier differs by 0.04 eV between cluster and slab, or 13% of that value.", "zero_point_terms": "They are harmonic, from the vibrations of 14 atoms at and around the reacting bonds, with all the others held. Each is for r²SCAN+rVV10's own states, and needn't suit a method whose value is between others. None is given for a value whose free molecule isn't wholly among those atoms.", "warnings": "The optimiser's points go through the program's interface for dynamics, which can warn of a trajectory's energy whenever the search jumps to an unrelated structure. A real change of electronic state at a given structure shows against its single point, and is then listed as a doubt."}, "known_errors": ["This sort of step missed our check against measurements. Against 4 measured apparent activation energies, of silanes with silica's OH and of water with Al–CH₃, with zero-point terms added, r²SCAN+rVV10 was off by 0.27 eV on average (31% of their mean size), and too low in 2. On the same structures the error was 0.26 eV (30%) in HSE06-D3(BJ), 0.28 eV (33%) in rev-vdW-DF2, 0.48 eV (56%) in RPBE. Of 5 differences over 0.3 eV between those cases, r²SCAN+rVV10 had the right sign in 3, and was off by 0.45 eV (55%) on average. One reference was measured in supercritical CO₂, and one is our slope through two measured rates. No barrier of a metal precursor, or on a nitride, was checked. As a rough test of energies, one molecule's ligand exchanges in r²SCAN+rVV10 released this share of a whole cycle's measured heat, which includes the film's condensation: 72% for Al₂O₃.", "In 97 random steps of this kind, searched with one potential, a second search with twice the tries found a path more than 0.1 eV lower, or one with no barrier, in 16, where barriers averaged 0.9 eV. Three slower ones hadn't ended, and neither search can find a mechanism that wasn't among its routes.", "On our structures, mostly of non-metals, VASP's single points repeated 133 of r²SCAN+rVV10's barriers to 0.008 eV on average (1% of their mean size), and 159 reaction energies to 0.012 eV (1%). A finer k-mesh moved such values by under 0.01 eV on average (under 1%), and by 0.17 eV at most.", "Energies are electronic ones, extrapolated to no smearing, with no zero-point, thermal or entropy terms and no spin–orbit coupling. They hold for this slab and coverage, and the slab's size wasn't varied for this case."], "reacting_bonds": {"site_and_mechanism": "at an OH bonded to one Si, with that group's own hydrogen", "bonds_to_form": ["H109–N133", "Si113–O105"], "bonds_to_break": ["O105–H109"], "bonds_free_to_break_or_stay": ["Si113–N133"]}, "outcome": "Two saddles were found on the path. The path's largest rise is from the path's end to the products apart.", "values": [{"quantity": "barrier", "definition": "The energy of saddle 1 less that of the path's start. It's the path's largest rise from a minimum to a later saddle.", "eV": {"r²SCAN+rVV10": 0.32, "CCSD(T) on a cluster": 0.28, "HSE06-D3(BJ)": 0.36, "rev-vdW-DF2": 0.3, "RPBE": 0.53, "ωB97M-V": 0.23}, "agreement": "The slab's 4 methods with dispersion span 0.13 eV, or 41% of r²SCAN+rVV10's value.", "zero_point_term_to_add_eV": {"r²SCAN+rVV10": 0.08}}, {"quantity": "saddle's energy from the gas", "definition": "The energy of saddle 1 less that of the reactants apart. It's negative where the saddle lies below the gas's level.", "eV": {"r²SCAN+rVV10": -0.74, "CCSD(T) on a cluster": -0.76, "HSE06-D3(BJ)": -0.71, "rev-vdW-DF2": -0.66, "RPBE": 0.89, "ωB97M-V": -0.81}, "agreement": "The slab's 4 methods with dispersion agree on the sign, and span 0.15 eV, or 20% of r²SCAN+rVV10's value. RPBE, without dispersion, has the opposite sign to r²SCAN+rVV10."}, {"quantity": "reverse barrier", "definition": "The energy of saddle 1 less that of the path's end. It's the largest such rise on the way back from the path's end.", "eV": {"r²SCAN+rVV10": 0.67, "CCSD(T) on a cluster": 0.72, "HSE06-D3(BJ)": 0.76, "rev-vdW-DF2": 0.6, "RPBE": 1.0, "ωB97M-V": 0.66}, "agreement": "The slab's 4 methods with dispersion span 0.16 eV, or 24% of r²SCAN+rVV10's value.", "zero_point_term_to_add_eV": {"r²SCAN+rVV10": 0.03}}, {"quantity": "largest rise", "definition": "Each method's own largest rise from one state to a later one, between the reactants and the products, among the states that it calculated. In r²SCAN+rVV10 it's from the path's end to the products apart.", "eV": {"r²SCAN+rVV10": 0.41, "CCSD(T) on a cluster": 0.45, "HSE06-D3(BJ)": 0.42, "rev-vdW-DF2": 0.36, "RPBE": 0.89, "ωB97M-V": 0.45}, "agreement": "The slab's 4 methods with dispersion span 0.09 eV, or 22% of r²SCAN+rVV10's value."}, {"quantity": "adsorption energy", "definition": "The energy of the path's start less that of the reactants apart. It's negative where the gas binds, before it reacts. Only places near the reacting sites were searched.", "eV": {"r²SCAN+rVV10": -1.07, "CCSD(T) on a cluster": -1.04, "HSE06-D3(BJ)": -1.07, "rev-vdW-DF2": -0.96, "RPBE": 0.36, "ωB97M-V": -1.04}, "agreement": "The slab's 4 methods with dispersion agree on the sign, and span 0.11 eV, or 10% of r²SCAN+rVV10's value. RPBE, without dispersion, has the opposite sign to r²SCAN+rVV10."}, {"quantity": "reaction energy", "definition": "The energy of the products apart less that of the reactants apart. It's negative where the step releases energy. The surface after was relaxed from this path's end, and may not be in its lowest form.", "eV": {"r²SCAN+rVV10": -1.01, "CCSD(T) on a cluster": -1.04, "HSE06-D3(BJ)": -1.05, "rev-vdW-DF2": -0.9, "RPBE": -0.5, "ωB97M-V": -1.02}, "agreement": "The slab's 4 methods with dispersion agree on the sign, and span 0.15 eV, or 15% of r²SCAN+rVV10's value. RPBE, without dispersion, has the same sign as r²SCAN+rVV10."}, {"quantity": "reaction energy to the lowest product found", "definition": "The same equation's energy, to the lowest product of a separate search over sites and conformers, which a learned potential proposed and DFT relaxed. No path to that product was calculated. This case's series take this value. Its route or site, before it relaxed: at an OH bonded to one Si, with that group's own hydrogen. In it O105 is bonded to Si81 and Si113; Si113 is bonded to H115, H114, O105 and N133.", "eV": {"r²SCAN+rVV10": -1.15, "HSE06-D3(BJ)": -1.14, "rev-vdW-DF2": -1.06, "RPBE": -0.65, "ωB97M-V": -1.09}, "agreement": "The slab's 4 methods with dispersion agree on the sign, and span 0.09 eV, or 8% of r²SCAN+rVV10's value. RPBE, without dispersion, has the same sign as r²SCAN+rVV10."}, {"quantity": "reaction energy before anything leaves", "definition": "The energy of the path's end less that of the reactants apart.", "eV": {"r²SCAN+rVV10": -1.41, "CCSD(T) on a cluster": -1.48, "HSE06-D3(BJ)": -1.47, "rev-vdW-DF2": -1.26, "RPBE": -0.12, "ωB97M-V": -1.47}, "agreement": "The slab's 4 methods with dispersion agree on the sign, and span 0.21 eV, or 15% of r²SCAN+rVV10's value. RPBE, without dispersion, has the same sign as r²SCAN+rVV10."}, {"quantity": "desorption energy of what leaves", "definition": "The energy of the products apart less that of the path's end. It includes the surface's relaxation afterwards, and no barrier to it was searched for.", "eV": {"r²SCAN+rVV10": 0.41, "CCSD(T) on a cluster": 0.45, "HSE06-D3(BJ)": 0.42, "rev-vdW-DF2": 0.36, "RPBE": -0.38, "ωB97M-V": 0.45}, "agreement": "The slab's 4 methods with dispersion agree on the sign, and span 0.09 eV, or 22% of r²SCAN+rVV10's value. RPBE, without dispersion, has the opposite sign to r²SCAN+rVV10."}], "notes": ["No rate is given, since the barrier or the vibrations that were calculated don't support one."], "states": {"about": "All of these are r²SCAN+rVV10's, unless a key names another method. An atom's number is its place in the cell, and a bonded neighbour is any atom within about 1.3 times the sum of the covalent radii, which at a saddle can be a mere contact. Energies count from the surface before the step, with any arriving gas far away. An imaginary wavenumber is from DFT's curvature along a direction that the optimiser's model gave, so its size is a lower limit. Stiff vibrations are the harmonic ones above 1300 cm⁻¹, of the atoms around the reacting bonds alone. A slab's gap and edges are those of the whole thin slab at its k-points, surface states and underside included, so they aren't the material's own. Where a molecule has no bound empty level, its LUMO is a state of its box. The dipole is the whole cell's, and is positive where its positive end is on top.", "in_order": [{"state": "the surface before the step", "is": "a minimum", "lengths_Å": {"O105–H109": 0.96}, "stiff_vibrations_per_cm": [3799], "bonded_neighbours_Å": {"O105": "H109 0.96, Si81 1.63", "H109": "O105 0.96"}, "bader_charges_e": {"O105": -1.45, "H109": 0.62}, "gap_eV": {"r²SCAN+rVV10": 6.72, "HSE06-D3(BJ)": 7.77}, "band_edges_from_the_vacuum_eV": {"r²SCAN+rVV10": {"highest_filled": -8.31, "lowest_empty": -1.59}, "HSE06-D3(BJ)": {"highest_filled": -9.17, "lowest_empty": -1.4}}, "dipole_e_Å": -0.08}, {"state": "the arriving gas", "is": "a molecule of SiC₈H₂₂N₂", "lengths_Å": {"Si113–N133": 1.71}, "bonded_neighbours_Å": {"Si113": "H114 1.49, H115 1.49, N118 1.71, N133 1.71", "N133": "C132 1.45, C134 1.46, Si113 1.71"}, "bader_charges_e": {"Si113": 3.02, "N133": -1.55}, "homo_lumo_gap_eV": {"r²SCAN+rVV10": 4.79, "HSE06-D3(BJ)": 5.15}}, {"state": "the path's start", "is": "a minimum", "energy_eV": -1.07, "lengths_Å": {"H109–N133": 1.55, "Si113–O105": 3.59, "O105–H109": 1.05, "Si113–N133": 1.77}, "bonded_neighbours_Å": {"O105": "H109 1.05, Si81 1.61", "H109": "O105 1.05", "Si113": "H115 1.48, H114 1.49, N118 1.70, N133 1.77", "N133": "C132 1.48, C134 1.48, Si113 1.77"}, "bader_charges_e": {"O105": -1.53, "H109": 0.62, "Si113": 3.01, "N133": -1.49, "sum over the atoms from the gas": 0.12}, "gap_eV": {"r²SCAN+rVV10": 4.16, "HSE06-D3(BJ)": 5.04}, "dipole_e_Å": 0.17}, {"state": "saddle 1", "is": "a saddle", "energy_eV": -0.74, "lengths_Å": {"H109–N133": 1.03, "Si113–O105": 2.45, "O105–H109": 1.97, "Si113–N133": 1.9}, "angles_deg": {"O105–H109–N133": 118, "Si113–N133–H109": 102, "H109–O105–Si113": 63, "N133–Si113–O105": 73}, "imaginary_wavenumber_per_cm": 101, "bonded_neighbours_Å": {"O105": "Si81 1.58", "H109": "N133 1.03", "Si113": "H115 1.47, H114 1.50, N118 1.70, N133 1.90", "N133": "H109 1.03, C132 1.49, C134 1.51, Si113 1.90"}, "bader_charges_e": {"O105": -1.6, "H109": 0.46, "Si113": 2.98, "N133": -1.31}, "gap_eV": {"r²SCAN+rVV10": 4.41, "HSE06-D3(BJ)": 5.26}, "dipole_e_Å": 0.46}, {"state": "intermediate 1", "is": "a minimum", "energy_eV": -1.0, "lengths_Å": {"H109–N133": 1.02, "Si113–O105": 1.8, "O105–H109": 2.36, "Si113–N133": 2.03}}, {"state": "saddle 2", "is": "a saddle", "energy_eV": -0.94, "lengths_Å": {"H109–N133": 1.02, "Si113–O105": 1.74, "O105–H109": 2.31, "Si113–N133": 2.19}, "angles_deg": {"O105–H109–N133": 91, "Si113–N133–H109": 102, "H109–O105–Si113": 79, "N133–Si113–O105": 80}, "imaginary_wavenumber_per_cm": 97, "bonded_neighbours_Å": {"O105": "Si81 1.60, Si113 1.74", "H109": "N133 1.02", "Si113": "H114 1.50, H115 1.53, N118 1.72, N133 2.19, O105 1.74", "N133": "H109 1.02, C132 1.48, C134 1.50, Si113 2.19"}, "bader_charges_e": {"O105": -1.69, "H109": 0.39, "Si113": 3.03, "N133": -1.14}, "gap_eV": {"r²SCAN+rVV10": 3.77, "HSE06-D3(BJ)": 4.65}, "dipole_e_Å": 0.09}, {"state": "the path's end", "is": "a minimum", "energy_eV": -1.41, "lengths_Å": {"H109–N133": 1.02, "Si113–O105": 1.67, "O105–H109": 3.09, "Si113–N133": 3.78}, "bonded_neighbours_Å": {"O105": "Si81 1.62, Si113 1.67", "H109": "N133 1.02", "Si113": "H114 1.47, H115 1.50, O105 1.67, N118 1.69", "N133": "H109 1.02, C132 1.46, C134 1.46"}, "bader_charges_e": {"O105": -1.7, "H109": 0.34, "Si113": 3.06, "N133": -1.03}, "gap_eV": {"r²SCAN+rVV10": 3.77, "HSE06-D3(BJ)": 4.74}, "dipole_e_Å": -0.03}, {"state": "the surface after the step", "is": "a minimum", "lengths_Å": {"Si113–O105": 1.66}, "stiff_vibrations_per_cm": [2168, 2252], "bonded_neighbours_Å": {"O105": "Si81 1.62, Si113 1.66", "Si113": "H114 1.48, H115 1.49, O105 1.66, N118 1.69"}, "bader_charges_e": {"O105": -1.7, "Si113": 3.06}, "gap_eV": {"r²SCAN+rVV10": 4.33, "HSE06-D3(BJ)": 5.2}, "band_edges_from_the_vacuum_eV": {"r²SCAN+rVV10": {"highest_filled": -5.74, "lowest_empty": -1.41}, "HSE06-D3(BJ)": {"highest_filled": -6.4, "lowest_empty": -1.2}}, "dipole_e_Å": 0.07}, {"state": "the leaving gas", "is": "a molecule of C₄H₁₁N", "lengths_Å": {"H109–N133": 1.02}, "bonded_neighbours_Å": {"H109": "N133 1.02", "N133": "H109 1.02, C134 1.46, C132 1.46"}, "bader_charges_e": {"H109": 0.33, "N133": -1.04}, "homo_lumo_gap_eV": {"r²SCAN+rVV10": 5.15, "HSE06-D3(BJ)": 5.58}}]}, "structures": {"about": "Positions in Å of the reacting groups and the atoms that hold them, with the vacuum along +z. The slab is periodic in its plane, so two bonded atoms may be printed a cell apart. The minima and saddles are r²SCAN+rVV10's.", "the path's start": "Si81 5.03 12.22 12.77; O105 4.78 11.45 14.16; H109 5.44 11.56 14.96; Si113 5.92 12.77 17.29; H114 6.63 12.60 18.58; H115 4.47 12.48 17.44; C116 8.33 15.49 16.26; C117 7.19 15.24 17.25; N118 6.14 14.36 16.76; C119 5.30 14.89 15.68; C120 4.52 16.14 16.04; H121 8.90 14.58 16.07; H122 7.94 15.84 15.30; H123 9.00 16.25 16.64; H124 7.60 14.80 18.17; H125 6.75 16.20 17.55; H126 5.91 15.07 14.78; H127 4.60 14.09 15.39; H128 5.18 16.99 16.20; H129 3.92 15.98 16.94; H130 3.85 16.40 15.22; C131 5.12 9.68 17.00; C132 6.48 10.15 16.50; N133 6.49 11.58 16.11; C134 7.74 11.93 15.38; C135 9.03 11.70 16.15; H136 4.32 9.92 16.30; H137 4.86 10.11 17.97; H138 5.14 8.59 17.12; H139 7.24 9.95 17.26; H140 6.77 9.57 15.62; H141 7.75 11.36 14.45; H142 7.65 12.98 15.10; H143 9.03 12.23 17.11; H144 9.21 10.64 16.33; H145 9.87 12.09 15.56", "saddle 1": "Si81 5.00 12.18 12.85; O105 4.77 11.43 14.22; H109 6.27 10.42 15.00; Si113 5.32 11.87 16.57; H114 5.86 11.78 17.96; H115 4.05 11.13 16.56; C116 7.14 15.23 16.16; C117 6.21 14.42 17.05; N118 5.30 13.55 16.30; C119 4.35 14.25 15.43; C120 3.60 15.37 16.14; H121 7.75 14.59 15.51; H122 6.58 15.91 15.52; H123 7.82 15.84 16.77; H124 6.79 13.80 17.73; H125 5.64 15.10 17.68; H126 4.86 14.66 14.55; H127 3.65 13.51 15.06; H128 4.25 16.20 16.42; H129 3.11 15.00 17.05; H130 2.83 15.76 15.48; C131 6.05 8.69 16.98; C132 7.16 9.70 16.74; N133 6.72 10.81 15.84; C134 7.88 11.62 15.33; C135 8.85 12.07 16.39; H136 5.70 8.26 16.04; H137 5.20 9.14 17.50; H138 6.43 7.88 17.60; H139 7.48 10.15 17.68; H140 8.02 9.22 16.26; H141 8.40 11.01 14.59; H142 7.44 12.47 14.79; H143 8.36 12.60 17.21; H144 9.42 11.24 16.81; H145 9.56 12.76 15.93", "saddle 2": "Si81 5.08 12.21 12.81; O105 4.91 11.51 14.23; H109 6.66 10.17 14.90; Si113 4.89 11.76 15.95; H114 5.12 11.29 17.36; H115 3.41 11.37 15.95; C116 6.92 15.02 16.92; C117 5.86 13.98 17.29; N118 5.15 13.45 16.14; C119 4.47 14.46 15.33; C120 3.55 15.38 16.13; H121 7.61 14.63 16.17; H122 6.47 15.93 16.52; H123 7.49 15.30 17.81; H124 6.32 13.15 17.82; H125 5.16 14.43 18.01; H126 5.19 15.07 14.77; H127 3.87 13.95 14.58; H128 4.11 16.00 16.84; H129 2.82 14.80 16.70; H130 3.02 16.05 15.46; C131 6.19 8.65 16.85; C132 7.15 9.82 16.83; N133 6.82 10.75 15.72; C134 7.93 11.69 15.35; C135 8.81 12.13 16.50; H136 6.26 8.07 15.94; H137 5.16 8.99 16.96; H138 6.42 8.00 17.70; H139 7.09 10.39 17.76; H140 8.18 9.46 16.70; H141 8.56 11.20 14.60; H142 7.46 12.55 14.87; H143 8.24 12.58 17.32; H144 9.41 11.32 16.90; H145 9.49 12.89 16.12", "the path's end": "Si81 5.09 12.23 12.80; O105 4.91 11.54 14.25; H109 7.62 10.53 15.34; Si113 4.54 12.21 15.74; H114 5.05 11.28 16.76; H115 3.05 12.26 15.72; C116 7.41 14.75 15.88; C117 6.35 14.06 16.73; N118 5.11 13.78 16.00; C119 4.47 14.91 15.33; C120 4.11 16.06 16.25; H121 7.68 14.13 15.03; H122 7.06 15.72 15.51; H123 8.31 14.93 16.48; H124 6.74 13.11 17.10; H125 6.12 14.68 17.61; H126 5.11 15.28 14.51; H127 3.56 14.54 14.85; H128 5.00 16.52 16.69; H129 3.47 15.72 17.06; H130 3.59 16.83 15.69; C131 7.07 8.94 17.24; C132 8.32 9.79 17.08; N133 8.07 10.91 16.18; C134 9.30 11.59 15.76; C135 9.95 12.34 16.91; H136 6.73 8.56 16.27; H137 6.26 9.51 17.69; H138 7.27 8.08 17.88; H139 8.61 10.19 18.06; H140 9.15 9.17 16.72; H141 10.03 10.88 15.34; H142 9.04 12.29 14.96; H143 9.23 12.98 17.41; H144 10.38 11.66 17.65; H145 10.76 12.97 16.53"}, "run_times": ["search for the step's paths with the learned potential PET-MAD and D3(BJ) (145 atoms): 6,831 s on 16 vCPUs (AMD EPYC).", "first guesses at the step's saddles with the learned potential PET-MAD and D3(BJ) (145 atoms): 593 s on 16 vCPUs (AMD EPYC).", "searches for saddles and their ends with a learned potential, and not DFT, 3 runs (145 atoms): 52 to 271 s each on one shared H100.", "turning groups about their bonds, with no energies: 3 s on 4 vCPUs (AMD EPYC).", "relaxations with a learned potential, and not DFT, 2 runs (129 to 145 atoms): 44 to 47 s each on one shared H100.", "checks of the proposed structures with the learned potential PET-MAD and D3(BJ), 2 runs (145 atoms): 103 to 319 s each on 8 vCPUs (AMD EPYC).", "r²SCAN+rVV10 relaxation in our DFT code, with the learned potential PET-MAD choosing the steps, 10 runs (112 to 145 atoms): 40 to 115 s each on 16 vCPUs (AMD EPYC, Intel Xeon).", "r²SCAN+rVV10 single point in our DFT code, with a search for lower electronic states, 15 runs (112 to 145 atoms): 43 to 90 s each on 16 vCPUs (AMD EPYC).", "r²SCAN+rVV10 relaxation of a molecule in our DFT code, with the learned potential PET-MAD choosing the steps (33 atoms): 34 s on 16 vCPUs (AMD EPYC).", "r²SCAN+rVV10 single point of a molecule in our DFT code, with a search for lower electronic states (33 atoms): 33 s on 16 vCPUs (AMD EPYC).", "r²SCAN+rVV10 search for saddles and their ends in our DFT code, with the learned potential PET-MAD choosing the steps, 2 runs (145 atoms): 1,130 to 1,208 s each on 16 vCPUs (AMD EPYC).", "search for the lowest product with the learned potential PET-MAD and D3(BJ) (145 atoms): 860 s on 16 vCPUs (AMD EPYC).", "r²SCAN+rVV10 relaxation of a molecule in our DFT code, with the learned potential PET-MAD choosing the steps, 2 runs (16 atoms): 35 to 36 s each on 8 vCPUs (AMD EPYC).", "r²SCAN+rVV10 single point of a molecule in our DFT code, with a search for lower electronic states, 2 runs (16 atoms): 33 to 35 s each on 8 vCPUs (AMD EPYC).", "rev-vdW-DF2 single point in our DFT code, with a search for lower electronic states, 2 runs (112 to 129 atoms): 34 to 51 s each on 16 vCPUs (AMD EPYC).", "RPBE single point in our DFT code, with a search for lower electronic states, 2 runs (112 to 129 atoms): 29 to 33 s each on 16 vCPUs (AMD EPYC).", "HSE06-D3(BJ) single point in our DFT code, with a search for lower electronic states, 2 runs (112 to 129 atoms): 16 to 18 s each on one H200.", "ωB97M-V single point in our DFT code, with a search for lower electronic states, 2 runs (112 to 129 atoms): 25 to 29 s each on one H200.", "rev-vdW-DF2 single point of a molecule in our DFT code, with a search for lower electronic states (33 atoms): 24 s on 16 vCPUs (AMD EPYC).", "RPBE single point of a molecule in our DFT code, with a search for lower electronic states (33 atoms): 16 s on 16 vCPUs (AMD EPYC).", "HSE06-D3(BJ) single point of a molecule in our DFT code, with a search for lower electronic states (33 atoms): 10 s on one H200.", "ωB97M-V single point of a molecule in our DFT code, with a search for lower electronic states (33 atoms): 15 s on one H200.", "rev-vdW-DF2 single point of a molecule in our DFT code, with a search for lower electronic states (16 atoms): 27 s on 8 vCPUs (AMD EPYC).", "RPBE single point of a molecule in our DFT code, with a search for lower electronic states (16 atoms): 23 s on 8 vCPUs (AMD EPYC).", "HSE06-D3(BJ) single point of a molecule in our DFT code, with a search for lower electronic states (16 atoms): 36 s on 8 vCPUs (AMD EPYC).", "ωB97M-V single point of a molecule in our DFT code, with a search for lower electronic states (16 atoms): 112 s on 8 vCPUs (AMD EPYC).", "rev-vdW-DF2 single points on 5 structures in our DFT code, with a search for lower electronic states (145 atoms): 294 s on 16 vCPUs (AMD EPYC).", "RPBE single points on 5 structures in our DFT code, with a search for lower electronic states (145 atoms): 244 s on 16 vCPUs (AMD EPYC).", "HSE06-D3(BJ) single points on 5 structures in our DFT code, with a search for lower electronic states (145 atoms): 70 s on one H200.", "ωB97M-V single points on 5 structures in our DFT code, with a search for lower electronic states (145 atoms): 123 s on one H200.", "r²SCAN+rVV10 force constants by finite differences in our DFT code, 7 runs (33 to 145 atoms): 117 to 1,095 s each on 16 vCPUs (AMD EPYC).", "r²SCAN+rVV10 force constants by finite differences in our DFT code (16 atoms): 225 s on 8 vCPUs (AMD EPYC).", "single points of a molecule or a capped cluster in HSE06-D3(BJ), ωB97M-V, r²SCAN+rVV10, in a triple-zeta basis, in our DFT code, 8 runs (6 to 39 atoms): 5 to 67 s each on 8 vCPUs (AMD EPYC).", "CCSD(T) of a molecule or a capped cluster in a triple-zeta basis, with MP2 in a quadruple-zeta one, in our DFT code, 2 runs (6 to 16 atoms): 7 to 46 s each on 8 vCPUs (AMD EPYC).", "CCSD(T) of a molecule or a capped cluster in a triple-zeta basis, with MP2 in a quadruple-zeta one, in our DFT code, 5 runs (33 to 39 atoms): 261 to 570 s each on 32 vCPUs (AMD EPYC).", "CCSD(T) of a molecule or a capped cluster in a triple-zeta basis, with MP2 in a quadruple-zeta one, in our DFT code (23 atoms): 147 s on 16 vCPUs (AMD EPYC)."]}